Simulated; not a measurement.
{"property": "XPS core-level shifts at a defect", "host": "4H-SiC", "formula": "SiC", "space_group": "P6_3mc", "defect": "P on a site of C", "symbol": "P_C(+1)", "charge": 1, "series": ["Core-level shifts of P in 4H-SiC", "Core-level shifts of the host's atoms around a guest on a site of C in 4H-SiC"], "method": "Every value is calculated by DFT, and not measured, in the plane-wave PAW program VASP 6.6.1. The cell has 160 sites, on a lattice from r²SCAN in our DFT code, with one mean-value k-point, a cutoff of 410 eV and the PAW files C, P_GW and Si_GW. The start is the lowest state of this charge in an earlier search of many sites, shapes and spins, in r²SCAN and HSE06. Its relaxation is in the meta-GGA r²SCAN, as a closed shell. That state's bonds, charges and core levels are used to choose at most three atoms, within 5.5 Å of the defect. On that structure, r²SCAN, the screened hybrid HSE06 and the GGA PBEsol give each one's binding energy as the difference of two total energies (ΔSCF), without and with a whole core hole. Its electron leaves the cell, the valence electrons relax, and the atoms and the other core electrons are held. The hole has no spin, and there is no spin–orbit coupling. Such an energy holds a constant of the PAW file, so only its shift is given, from a reference in the same supercell. Our own code aligns each cell with the perfect one by its far atoms' core levels, and takes out the potential of a charged defect's images, as Kumagai and Oba's point charges (Phys. Rev. B 89, 195205) in the crystal's calculated static permittivity. Bader charges are from critic2, with the smooth valence density summed in the whole density's basins, so they can differ from all-electron ones. The warm-ups start from neutral atoms' density, which in a charged cell draws a harmless warning from VASP's mixer (BRMIX).", "definitions": "A positive shift is to a higher binding energy. It's that between two peaks of one sample, with one Fermi level, in the limit of few defects. A defect that moves the Fermi level also moves all the peaks together, which isn't counted. A charged defect's own potential is counted, with no screening by free carriers or by a nearby defect of the other sign. The initial-state part is from the Kohn–Sham core level in the ground state, and the screening part is the rest, which is negative where the electrons screen the hole better than at the reference. The final state is the one that an SCF with a closed shell reached, and there are no satellites, widths or intensities. Few atoms lie beside a dilute defect, so a shift doesn't show that its peak could be seen. A small v is a vacancy.", "lab_check": "This method missed its lab check, whose mark was a mean miss of 25%. On 36 shifts of a host's atom with one or two known bonds changed, r²SCAN's mean miss was 0.63 eV, or 56% of the measured shifts' mean size (59% in HSE06 and 52% in PBEsol). Of the 34 that were measured at 0.3 eV or more, it gave 33 the right sign and 1 almost no shift, but it gave the smaller shift of Si–H in silicon the wrong sign. All are lines of O, C, Si, Ge or As, so no metal's line was checked, and none was measured at a lone defect in a bulk crystal. They are of the same bond at a surface, at an interface or in a film, where its strain, screening and charge differ. Our shift was too large in 13 of the 14 where our defect was charged (mostly O–H), and too small in 15 of the 22 where it was neutral. On 6 shifts between two forms of a guest, mostly in heavily doped or implanted samples, r²SCAN's mean miss was 2.55 eV (89%), with every sign right. Most of that miss is from two shifts in SiO₂ between forms of opposite charge, which it made about 2.5 times too large.", "known_error": "In our tests in r²SCAN, a cell about twice as large moved 35 shifts at 16 charged defects by a mean 0.02 eV (1.5% of their mean size) and at most 0.08, and 12 shifts at 6 neutral ones by a mean 0.04 eV (6%) and at most 0.15, at a deep defect in silicon. A cutoff of 600 eV with harder PAW files for the light elements moved 20 shifts by a mean 0.01 eV (0.7%). Like atoms' core levels in the perfect cells differ by up to 0.04 eV, and mostly by under 0.01, so a shift of under 0.1 eV means little. Searching 61 defects again, with three times the random moves, found a lower state at 7 of their 183 stable charges (4%).", "notes": ["In our tests on a few gas molecules, the frozen core of this PAW file for P made P 2p shifts about 8% larger than all-electron ΔSCF's in PySCF.", "In our tests on a few gas molecules, the frozen core of this PAW file for Si made Si 2p shifts about 10% larger than all-electron ΔSCF's in PySCF with bonds to F or Cl, and about 20% with bonds to O."], "lines": [{"line": "P 2p", "atom": "P1", "which": "the defect's own P", "neighbours_in_r²SCAN": "4 Si at 2.14 to 2.15 Å", "Bader_charge_in_r²SCAN_e": -2.03, "against": "the line of P_Si(+1) in the same crystal", "shift_eV": {"r²SCAN": -3.04, "HSE06": -3.1, "PBEsol": -2.84}, "agreement_between_methods": "The three methods agree on the sign. They span 0.26 eV, or 9% of their mean size.", "parts_in_r²SCAN_eV": {"initial_state": -2.96, "screening": -0.08}, "alignment_and_images_included_in_r²SCAN_eV": 0.07, "reference_sites_in_r²SCAN": [{"neighbours": "4 C at 1.82 Å", "Bader_charge_e": 2.33}]}, {"line": "Si 2p", "atom": "Si5", "which": "the Si whose bonds the defect changes most, or one of several such, which is on or near a site of its own, 2.1 Å from the nearest part of the defect", "neighbours_in_r²SCAN": "3 C at 1.85 Å and 1 P at 2.15 Å", "Bader_charge_in_r²SCAN_e": 2.69, "against": "the line of Si on the same kind of site in the perfect crystal", "shift_eV": {"r²SCAN": 0.42, "HSE06": 0.44, "PBEsol": 0.41}, "shift_from_the_mean_line_of_all_its_sites_eV": {"r²SCAN": 0.4, "HSE06": 0.42, "PBEsol": 0.39}, "agreement_between_methods": "The three methods agree on the sign. They span 0.03 eV, or 7% of their mean size.", "parts_in_r²SCAN_eV": {"initial_state": 0.48, "screening": -0.06}, "alignment_and_images_included_in_r²SCAN_eV": 0.39, "reference_sites_in_r²SCAN": [{"is_this_atom's": true, "share": 0.5, "neighbours": "4 C at 1.88 to 1.89 Å", "Bader_charge_e": 2.74, "shift_from_the_mean_eV": -0.02}, {"share": 0.5, "neighbours": "4 C at 1.89 to 1.90 Å", "Bader_charge_e": 2.73, "shift_from_the_mean_eV": 0.02}]}, {"line": "C 1s", "atom": "C15", "which": "of the C at and around the defect, the one with the largest initial-state shift, which is on or near a site of its own, 3.2 Å from the nearest part of the defect", "neighbours_in_r²SCAN": "4 Si at 1.86 to 1.90 Å", "Bader_charge_in_r²SCAN_e": -2.72, "against": "the line of C on the same kind of site in the perfect crystal", "shift_eV": {"r²SCAN": 0.46, "HSE06": 0.46, "PBEsol": 0.44}, "shift_from_the_mean_line_of_all_its_sites_eV": {"r²SCAN": 0.43, "HSE06": 0.43, "PBEsol": 0.42}, "agreement_between_methods": "The three methods agree on the sign. They span 0.02 eV, or 4% of their mean size.", "parts_in_r²SCAN_eV": {"initial_state": 0.48, "screening": -0.02}, "alignment_and_images_included_in_r²SCAN_eV": 0.38, "reference_sites_in_r²SCAN": [{"is_this_atom's": true, "share": 0.5, "neighbours": "4 Si at 1.88 to 1.90 Å", "Bader_charge_e": -2.73, "shift_from_the_mean_eV": -0.03}, {"share": 0.5, "neighbours": "4 Si at 1.89 Å", "Bader_charge_e": -2.73, "shift_from_the_mean_eV": 0.03}]}], "structure_in_r²SCAN": {"shape": "One P lies on a 4-fold site of C, with 4 Si at 2.14 to 2.15 Å. The site of C that holds P is of kind 2 of 2, which has 4 Si at 1.89 Å in the perfect crystal.", "largest_force_eV_per_Å": 0.03, "triplet_above_the_closed_shell_at_this_structure_and_k_point_eV": 2.99, "nearest_and_most_shifted_atoms": {"columns": "atom, x, y and z (Å from the defect's middle), Bader charge (e), and initial-state shift (eV; C 1s, P 2p and Si 2p) from its own site in the perfect crystal, or for one of the defect's own atoms from its reference", "rows": ["P1 0.000 0.000 0.000 -2.03 -2.96", "Si2 1.744 -1.002 0.741 +2.67 +0.44", "Si3 0.002 2.012 0.740 +2.67 +0.44", "Si4 -1.745 -1.007 0.738 +2.67 +0.45", "Si5 0.001 0.000 -2.149 +2.69 +0.48", "C6 1.571 0.906 -2.533 -2.73 +0.46", "C7 0.001 -1.811 -2.535 -2.73 +0.46", "C8 -1.568 0.905 -2.535 -2.73 +0.46", "C9 -1.563 2.705 0.025 -2.73 +0.45", "C10 1.563 -2.705 0.025 -2.73 +0.45", "C11 -1.565 -2.711 0.023 -2.73 +0.46", "C12 -3.130 0.000 0.023 -2.73 +0.47", "C13 1.568 2.711 0.027 -2.73 +0.47", "C14 3.132 0.003 0.028 -2.73 +0.47", "C15 -1.566 -0.903 2.592 -2.72 +0.48", "C16 0.001 1.809 2.593 -2.72 +0.48", "C17 1.567 -0.901 2.594 -2.72 +0.48", "Si18 0.001 0.001 3.172 +2.73 +0.55"]}, "references": {"P_Si(+1)": "One P lies on a 4-fold site of Si, with 4 C at 1.82 Å. The site of Si that holds P is of kind 1 of 2, which has 4 C at 1.88 to 1.89 Å in the perfect crystal."}, "primitive_cell_Å": ["3.0779 0.0000 0.0000", "-1.5390 2.6655 0.0000", "0.0000 0.0000 10.0772"], "supercell_matrix": [[0, 4, 0], [2, -1, -1], [-5, -2, 0]], "nearest_image_Å": 12.3}, "run_times": ["r²SCAN relaxation in VASP, with core levels and a triplet's single point, 2 runs (160 atoms): 224 to 354 s each on 16 vCPUs (AMD EPYC, Intel Xeon).", "r²SCAN relaxation of the perfect cell in VASP, with core levels and Bader charges (160 atoms): 369 s on 16 vCPUs (AMD EPYC).", "r²SCAN single point in VASP, and its Bader charges in critic2, 3 runs (160 atoms): 185 to 301 s each on 16 vCPUs (AMD EPYC).", "r²SCAN single points without a core hole and with each, in VASP, from a semilocal warm-up, 4 runs (160 atoms): 296 to 752 s each on 16 vCPUs (AMD EPYC).", "HSE06 single point without a core hole, in VASP, from a semilocal warm-up, 3 runs (160 atoms): 325 to 651 s each on 16 vCPUs (AMD EPYC, Intel Xeon).", "HSE06 single point with a core hole, in VASP, from a semilocal warm-up, 8 runs (160 atoms): 397 to 755 s each on 16 vCPUs (AMD EPYC).", "PBEsol single points without a core hole and with each, in VASP, from a semilocal warm-up, 4 runs (160 atoms): 174 to 288 s each on 16 vCPUs (AMD EPYC).", "PBEsol single point without a core hole, in VASP, from a semilocal warm-up (160 atoms): 72 s on 16 vCPUs (AMD EPYC)."]}